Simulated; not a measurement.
{"formula": "InVBr2F", "space_group": "P4/mmm", "property": "altermagnetism and spin splitting", "method": {"name": "r²SCAN+U (U = 1 eV on V)", "program": "dft", "known_error": "Its classing of a given order agreed with a second analysis for all 137 antiferromagnets in our tests, so it is as sure as the calculated order and structure."}, "notes": ["The remaining notes are on the crystal's structure and ground state.", "In our tests on five chlorides and bromides, the gap in r²SCAN with a U was up to 1.5 eV too narrow. We have tested no fluoride, whose gap may be several eV too narrow.", "r²SCAN+U can choose the wrong magnetic order, or give one to a crystal that really has none."], "values": {"is_altermagnet": false, "largest_spin_moment_within_a_sphere_μB": 2.2}, "structure": {"cell": {"a": 5.41, "c": 4.063}, "sites": [["In", "1a", 0, 0, 0], ["V", "1d", 0.5, 0.5, 0.5], ["Br", "2e", 0, 0.5, 0.5], ["F", "1c", 0.5, 0.5, 0]], "relaxed_in": "r²SCAN+U (U = 1 eV on V)", "starting_structure": "a calculated one from the Alexandria database"}, "ground_state": {"method": "r²SCAN+U", "program": "dft", "energy_above_hull_meV_per_atom": 96, "magnetic_order": "antiferromagnetic"}, "notes_on_the_results": {"notes": ["In the calculated order, spins are opposed in all of the V–V pairs at 4.06 Å and in all at 5.41 Å. The real crystal's pattern can be another.", "It isn't an altermagnet, since a translation takes one spin's atoms to the other's, which makes the two spins' bands the same at every k-point. None of the orders that were searched is one."]}}